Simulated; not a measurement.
{"formula": "Y4Al3", "space_group": "P6/mmm", "property": "magnetic moments under pressure", "method": {"name": "r²SCAN, from cells of slightly less and more volume with the shape and atoms relaxed, at 0 K", "program": "dft", "known_error": "In our tests of r²SCAN on three strongly magnetic metals, the net moment's fall with pressure was within 12% of the measured one in two of them, but three times too small in YFe₂, and in 29 crystals whose d ln m/d ln V was 1 or more, another meta-GGA found no magnetic order in half, and typically differed by a factor of two in the rest."}, "caution": "The crystal's structure or ground state is in some doubt; see the notes after the results.", "values": {"log_moment_slope_with_log_volume": 0.07, "hydrostatic_bulk_modulus_GPa": 62.2}, "structure": {"cell": {"a": 5.743, "c": 5.996}, "sites": [["Y", "2c", "1/3", "2/3", 0], ["Y", "2e", 0, 0, 0.2648], ["Al", "3g", 0.5, 0, 0.5]], "relaxed_in": "r²SCAN", "starting_structure": "a calculated one from the Alexandria database"}, "ground_state": {"method": "r²SCAN", "program": "dft", "energy_above_hull_meV_per_atom": 105, "magnetic_order": "antiferromagnetic", "kind_of_order_is_decided_in_this_method": false}, "notes_on_the_results": {"notes": ["With 2% less and more volume (steps of 0.02 in ln V), and the shape and atoms relaxed, in the same magnetic order, the pressure changes by +1.29 and −1.19 GPa, which is a bulk modulus of 62.2 GPa. Each 1% of volume changes a by 0.31% and c by 0.38%.", "The integral of the spin density's size, which is 0.18 μB per atom, changes by −0.14% when squeezed and by +0.14% when stretched, so d ln m/d ln V is 0.07.", "The remaining notes are on the crystal's structure and ground state.", "The magnetic order is undecided, since the lowest states are too close to rank with confidence. DFT often gives a metal weak moments that the real one lacks, so this one's may not be real."]}, "run_times": {"this_property": ["r²SCAN relaxation in a fixed cell, 6 runs (14 atoms, 288 k-points, spin-polarised): from 19 s (3 steps) to 56 s (2 steps) on 16 vCPUs, summing to 3.9 min."]}}